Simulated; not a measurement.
{"formula": "Na2Ni2NpSe4", "space_group": "P-1", "property": "band gap", "method": {"name": "HSE06, without phonons or spin–orbit coupling", "program": "dft", "known_error": "We have no test on such magnets, and in our tests on four magnetic dioxides of actinides HSE06 missed the measured gap by 0.3 eV on average."}, "notes": ["Whether the gap is direct is judged in the zone of the magnetic cell, which is twice as large as the crystal's primitive cell and folds its bands.", "HSE06 can open a false gap in a magnetic chalcogenide, pnictide or intermetallic compound of V, Cr, Fe, Co or Ni that is really a metal, or make a real gap far too wide: in one of our tests three times the measured one.", "Spin–orbit coupling, which is left out, splits a partly filled f shell, and may change this gap markedly.", "The remaining notes are on the crystal's structure and ground state.", "A partly filled 5f shell has several states in r²SCAN, and a calculation can end in one that is up to 0.1 eV per atom above the lowest, with another gap and another ranking of the magnetic orders. An order of the 5f electrons can distort a crystal far more here than it really does: in our tests it strained a cubic one by 3.5%.", "The ground state's moments on neptunium are the spins alone, without the orbital moments that spin–orbit coupling brings. The real moments on neptunium, and their order, may be quite different, or they may vanish.", "r²SCAN puts the filled 5f levels of neptunium too high and the empty ones too low, so the real gap may be much wider than r²SCAN's.", "r²SCAN can choose the wrong magnetic order, or give one to a crystal that really has none."], "caution": "Some of these results are doubtful; see the notes after them.", "structure": {"cell": {"a": 3.934, "b": 7.517, "c": 7.554, "alpha": 111.73, "beta": 91.2, "gamma": 104.9}, "sites": [["Na", "2i", 0.127, 0.2583, 0.5671], ["Ni", "2i", 0.3364, 0.6169, 0.0027], ["Np", "1a", 0, 0, 0], ["Se", "2i", 0.2014, 0.4203, 0.2015], ["Se", "2i", 0.4886, 0.9586, 0.2521]], "relaxed_in": "r²SCAN", "starting_structure": "a calculated one from the Alexandria database"}, "values": {"band_gap_eV": 1.3, "gap_type": "indirect", "least_direct_gap_eV": 1.53, "band_gap_with_spin_orbit_eV": null}, "ground_state": {"method": "r²SCAN", "program": "dft", "energy_above_hull_meV_per_atom": 72, "band_gap_eV": 0.46, "band_gap_with_spin_orbit_eV": 0.46, "magnetic_order": "antiferromagnetic"}, "notes_on_the_results": {"notes": ["The moments change markedly in HSE06: one on Ni is 0.94 μB and has turned over, against 0.89 μB in r²SCAN.", "HSE06 with spin–orbit coupling isn't set up here for magnets. The change that the coupling makes in r²SCAN would leave a gap of 1.30 eV, but what it does to this partly filled shell there needn't hold in HSE06.", "The remaining notes are on the crystal's structure and ground state.", "The crystal's relaxation began in space group C2/m with 9 atoms in the primitive cell, and didn't keep that symmetry.", "Against the structure on which the magnetic orders were first compared, the lowest one's relaxation strains the crystal by up to 2.2% and shifts atoms by up to 0.12 Å.", "The ground state's band edges weren't searched for again with spin–orbit coupling, so its gap with that may be too wide."]}, "run_times": {"this_property": ["HSE06 single point with band energies (18 atoms, 3×3×3 k-mesh, bands at 9 k-points, spin-polarised): 72 min on 16 vCPUs (Intel Xeon).", "PBEsol+U single point, 2 runs (18 atoms, 8 k-points, spin-polarised): 37 s to 5.8 min each on 4 vCPUs (Intel Xeon).", "PBEsol+U search for the lowest filling of the orbitals (18 atoms, 8 k-points, spin-polarised, light settings): 5.4 min on 4 vCPUs (Intel Xeon).", "HSE06 single point with band energies, with its SCF unconverged, 2 runs (18 atoms, 3×3×3 k-mesh, bands at 9 k-points, spin-polarised): 6.5 to 9.0 min each on 16 vCPUs.", "Together these used 24 vCPU-hours."]}}